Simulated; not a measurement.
{"formula": "Ca2PdAu", "space_group": "Fm-3m", "property": "orbital make-up of the electronic states", "method": {"name": "r²SCAN, with Löwdin's projections of the states", "program": "our DFT code", "known_error": "In our tests on 61 crystals, our DFT code and VASP agreed within 0.05 eV on a centre and 1 point on a share nine times in ten, but another choice of orbitals often changes a share by 10 to 60% of itself, and typically moves a centre by 0.1 eV, or by 0.3 for an early metal's d and 0.7 for a metal's p."}, "notes": ["Our DFT code projects the states on free atoms' orbitals, made orthogonal by Löwdin's method, and our own script averages over energy, so counts and shares are approximate.", "A shell's centre is the mean energy of the middle 80% of its filled states, over all its element's atoms, and its marks are the means around their 10% and 90% points. Its count includes its share of the bonds, so a formally empty shell has one too.", "Energies are from the Fermi level, and states are counted down to −12 eV. A shell may have gaps between its marks, so its centre is a mean and needn't be a level. Weight in a distant band can pull a mark far out, and the centre too.", "Densities of states are of both spins, and are converged to about 5%, except beside narrow peaks and in dips. Those at the Fermi level are averaged over about 0.1 eV, so beside a steep edge they take in its tail.", "The empty d shell of Ca is projected on for the shares, and not for the counts.", "The d shell of Ca is wide enough to take in part of the neighbours' states, so its weight at the Fermi level can be too high.", "These states are calculated without spin–orbit coupling, which would split Au 5d."], "caution": "Some of these results are doubtful; see the notes after them.", "values": {"filled_shells": {"Pd 4d": {"electrons_per_atom": 9.7, "centre_eV": -2.76, "lower_mark_eV": -3.3, "upper_mark_eV": -2.3}, "Au 5d": {"electrons_per_atom": 9.8, "centre_eV": -4.93, "lower_mark_eV": -5.1, "upper_mark_eV": -4.6}}, "states_at_the_fermi_level_per_eV_per_atom": 0.51, "mean_states_per_eV_per_atom_in_ranges_from_the_fermi_level": {"−1.5 to 0 eV": 0.26, "−0.3 to 0 eV": 0.33, "0 to 0.3 eV": 0.62, "0 to 1.5 eV": 0.57}, "shares_at_the_fermi_level_percent": {"Ca 3d": 54, "Pd 4d": 4, "Au 5d": 2, "the rest": 40}, "states_at_the_fermi_level_per_eV_per_atom_of_its_element": {"Ca 3d": 0.55, "Pd 4d": 0.085, "Au 5d": 0.034}}, "structure": {"cell": {"a": 7.121}, "sites": [["Ca", "8c", 0.25, 0.25, 0.25], ["Pd", "4a", 0, 0, 0], ["Au", "4b", 0.5, 0.5, 0.5]], "relaxed_in": "r²SCAN", "starting_structure": "a calculated one from the Open Quantum Materials Database"}, "ground_state": {"method": "r²SCAN", "program": "our DFT code", "energy_above_hull_meV_per_atom": 37, "magnetic_order": "none"}, "notes_on_the_results": {"notes": ["Within 1.5 eV of the Fermi level the density of states, per eV and atom and averaged over about 0.1 eV, is highest (0.63) at +0.55 eV. Within 1.5 eV of the Fermi level it is lowest (0.19) at −0.70 eV.", "The rest of the states lies in shells that aren't named, such as most elements' outer s, or in no orbital, as between the atoms. At the Fermi level it is so large that the named shells are a poor description. Most metals' empty p shells aren't projected on, so their neighbours' counts and shares take in part of that weight.", "The remaining notes are on the crystal's structure and ground state.", "The crystal lies 37 meV per atom above another structure of this formula, one from Alexandria in space group P2_1/m."]}, "run_times": {"this_property": ["Our DFT code, r²SCAN single point with density of states, 2 runs (4 atoms, 9×9×9 k-mesh, 16×16×16 k-mesh for the density of states): 11 s each on 4 vCPUs (AMD EPYC).", "Of these, the runs added for the analysis of the shells (methods run: r²SCAN) used 44 vCPU-seconds.", "Of these, the runs added for the analysis of the Fermi level (methods run: r²SCAN) used 44 vCPU-seconds.", "A calculation may also rest on runs that weren't added for it."]}}